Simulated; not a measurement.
{"formula": "La5Sn2P2", "space_group": "Cmce", "property": "relaxed structure and formation energy", "method": {"name": "r²SCAN+rVV10", "program": "dft"}, "notes": ["The values with spin–orbit coupling rest on a further run, with no atom moved. All the others leave it out.", "The hull is built from a list of measured and predicted phases of these elements, in the same method. Most of those were relaxed by a learned potential and then loosely by DFT, which in a few left the potential's cell as it was.", "The states at the Fermi level are averaged over about 0.1 eV.", "A label such as La1 counts that element's sites, in the structure's order.", "The formation energy is relative to double hcp La, grey Sn and black P (measured enthalpies usually start from red P or else from white P, which lies higher).", "Our list of phases has no other structure of this formula, so none was compared."], "structure": {"cell": {"a": 15.366, "b": 8.185, "c": 8.363}, "sites": [["La", "4a", 0, 0, 0], ["La", "16g", 0.1498, 0.1756, 0.3372], ["Sn", "8f", 0, 0.125, 0.627], ["P", "8d", 0.1976, 0, 0]], "relaxed_in": "r²SCAN+rVV10", "before_relaxation": {"source": "a guess, made by putting other elements into a known structure and scaling its cell", "space_group": "Cmce", "cell": {"a": 15.645, "b": 8.189, "c": 8.309}, "sites": [["La", "4a", 0, 0, 0], ["La", "16g", 0.1431, 0.1759, 0.3309], ["Sn", "8f", 0, 0.1109, 0.6111], ["P", "8d", 0.1993, 0, 0]]}}, "values": {"formation_energy_eV_per_atom": -1.235, "energy_above_hull_meV_per_atom": 75, "cohesive_energy_eV_per_atom": 5.14, "band_gap_eV": 0.0, "states_at_fermi_level_per_eV_per_atom": 0.74, "unenhanced_sommerfeld_coefficient_mJ_per_K2_per_mol_of_atoms": 1.74, "density_g_per_cm3": 6.28, "volume_Å3_per_atom": 29.22, "magnetic_order": "none", "formation_energy_with_spin_orbit_eV_per_atom": -1.238, "band_gap_with_spin_orbit_eV": 0.0, "states_at_fermi_level_with_spin_orbit_per_eV_per_atom": 0.74, "dimensions_of_bonding": 3, "is_polar": false, "nearest_neighbours_Å": {"Sn–Sn": 2.95, "La–P": 3.04}, "neighbours": {"La1": "2 P at 3.04 Å, 4 Sn (2 at 3.25 and 2 at 3.28 Å) and 8 La (4 at 3.77 and 4 at 3.91 Å)", "La2": "3 P (2 at 3.07 and 1 at 3.25 Å), 3 Sn (1 at 3.32, 1 at 3.37 and 1 at 3.38 Å) and 4 La at 3.41 to 3.96 Å", "Sn": "1 Sn at 2.95 Å and 8 La at 3.25 to 3.38 Å", "P": "7 La (1 at 3.04, 4 at 3.07 and 2 at 3.25 Å)"}, "lowest_mixture_of_other_formulas": [{"formula": "La7SnP5", "space_group": "Cmcm", "share_of_atoms": 0.578, "formation_energy_eV_per_atom": -1.59, "structure_is_by_analogy": true}, {"formula": "La4Sn3", "space_group": "I-43d", "share_of_atoms": 0.363, "formation_energy_eV_per_atom": -0.941, "structure_is_by_analogy": true}, {"formula": "La5Sn3", "space_group": "I4/mcm", "share_of_atoms": 0.059, "formation_energy_eV_per_atom": -0.846, "structure_is_from": "the Materials Project"}], "energy_above_that_mixture_meV_per_atom": 75}, "notes_on_the_results": {"notes": ["DFT reaches this structure both by itself and after a learned potential has taken the relaxation's first steps. No distortion of lower symmetry was looked for, except any that an order of spins or orbitals brings, so the crystal may be unstable against one.", "Through its 2 P, La1 shares corners with 12 La (La–P–La 76 to 140°). Through its 3 P, La2 shares edges with 2 La, and corners with 14 La (La–P–La 76 to 154°). That count leaves out Sn.", "No lower state came from starting with parallel or opposed spins."], "on_the_method": {"known_error": "On compounds with a large volume per atom in our tests, it missed measured formation enthalpies by 0.06 eV per atom and volumes by 1.7% on average. Its competing phases and elements may have used any of our builds. Put on one zero, their energies agreed within 0.13 meV per atom in nine of ten, but about one magnetic run in fifty ended in another state."}}, "run_times": {"relaxation_and_ground_state": ["The learned potential PET-MAD, first guess at the structure, which DFT may not use (18 atoms): 19 s on 4 vCPUs (AMD EPYC).", "r²SCAN+rVV10 single point, 2 runs (18 atoms, 3×3×3 k-mesh, spin-polarised): 79 s to 1.9 min each on 4 vCPUs (Intel Xeon).", "r²SCAN+rVV10 single point, 11 runs (18 atoms): from 10 s (180 k-points) to 70 s (90 k-points, spin-polarised, light settings) on 16 vCPUs, summing to 4.7 min.", "r²SCAN+rVV10 relaxation, 3 runs (18 atoms): from 26 s (90 k-points, 5 steps) to 58 s (36 k-points, spin-polarised, 7 steps) on 16 vCPUs, summing to 1.9 min.", "r²SCAN+rVV10 single point with band energies (18 atoms, 90 k-points, bands at 100 k-points): 42 s on 16 vCPUs (Intel Xeon).", "r²SCAN+rVV10 single point with density of states (18 atoms, 36 k-points, 288-point k-mesh for the density of states): 22 s on 16 vCPUs (Intel Xeon).", "r²SCAN+rVV10+SOC single point with density of states (18 atoms, 36 k-points, 288-point k-mesh for the density of states): 87 s on 16 vCPUs (Intel Xeon).", "Together these used 2.7 vCPU-hours."]}}